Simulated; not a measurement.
{"formula": "CuAlTe2", "space_group": "I-42d", "property": "the gap and the moments in a hybrid functional", "method": {"name": "a hybrid functional, starting from the crystal as relaxed in r²SCAN+rVV10", "program": "dft", "settings": {"hybrid": "r2SCANh"}, "run_in": "r²SCANh", "as_run": ["The DFT code calculated the crystal as relaxed in r²SCAN+rVV10, with no atom moved, in r²SCANh, which has 10% exact exchange at every range, with the rest of exchange and correlation from r²SCAN."], "in_general": "Bands and any moments are made self-consistent in the hybrid from the ground state's magnetic order, with atoms held and without spin–orbit coupling. The less a crystal screens, the more exact exchange it needs. In our tests against 125 nonmagnetic solids' measured gaps, HSE06 was mostly nearer where PBE0 gave under 5 eV, which averaged 0.5 too wide. PBE0 was nearer above. Beyond 6.5 eV both fell short. The DFT code gives the levels and the moments, and our own scripts find the band edges among them.", "caveats": ["Spin–orbit coupling, which is left out, may narrow this gap. In our tests on 257 tellurides, pooled over methods from PBE and r²SCAN to hybrids and G₀W₀, it took 0.2 eV off the gap in the median, and up to 0.6."]}, "notes": ["The DFT code calculated the crystal as relaxed in r²SCAN+rVV10, with no atom moved, in r²SCANh, which has 10% exact exchange at every range, with the rest of exchange and correlation from r²SCAN."], "structure": {"cell": {"a": 6.014, "c": 11.955}, "sites": [["Cu", "4a", 0, 0, 0], ["Al", "4b", 0, 0, 0.5], ["Te", "8d", 0.2408, 0.25, 0.125]], "relaxed_in": "r²SCAN+rVV10", "starting_structure": "a calculated one from the Materials Project"}, "values": {"band_gap_by_r²SCANh_in_eV": 2.3}, "notes_on_the_results": {"notes": ["Band gap (r²SCANh): 2.30 eV, indirect, from Γ to a point near k = (0.06, 0, 1). The least direct gap is 2.32 eV, at Γ. Spin–orbit coupling, which is left out, may narrow this gap. In our tests on 257 tellurides, pooled over methods from PBE and r²SCAN to hybrids and G₀W₀, it took 0.2 eV off the gap in the median, and up to 0.6. r²SCAN+rVV10's own gap is 1.70 eV, and direct. Here k is in the reciprocal axes of the conventional cell."]}, "run_times": {"this_calculation": ["r²SCANh single point with band energies (8 atoms, 75 k-points, bands at 4 k-points): 33 s on 16 vCPUs (AMD EPYC)."]}}